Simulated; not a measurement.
{"series": "CH3CHCHC* → CH3CCHC* + H*, on the clean faces of conductors", "what_changes": "the face", "about": "These values are gathered from the members' own records, and the series may have further members that aren't given here. A pair of members is compared in the methods that have both. The methods disagree on it if two put it in opposite orders, each by more than any stated margin, and it's otherwise too close to tell if one is within that margin. Signs are counted likewise. A percentage is null where the mean size is within the margin. Agreement between methods doesn't show that they're right.", "quantities": [{"quantity": "the reaction's energy, in eV", "methods_and_checks": ["Plane-wave PAW DFT. rev-vdW-DF2 made the structures and vibrations, from starts that learned potentials proposed, and r²SCAN+rVV10, optB88-vdW and RPBE are single points on those structures. optB88-vdW is close kin to rev-vdW-DF2, so their agreement shows little, and RPBE has no dispersion, so it binds large fragments too weakly. A star marks what is adsorbed. Each fragment is alone in its cell on a clean face, where a film that grows is crowded and rough. Energies are electronic, with no zero-point energy unless they say so. Against 9 binding energies of H, O and small molecules on Ru, Rh and Ir, derived from measurements, the mean absolute error was 0.33 eV (29% of the mean size) in rev-vdW-DF2, 0.49 (43%) in r²SCAN+rVV10, 0.33 (29%) in optB88-vdW and 0.29 (25%) in RPBE. In rev-vdW-DF2, all of them were too strong. RPBE's error is mostly that of NH₃ and two alkanes, which it binds too weakly or not at all. In rev-vdW-DF2, 7 differences between them of over 0.2 eV (0.61 on average) were 25% off, and 100% had the right sign. So rev-vdW-DF2 missed our pass mark (0.2 eV and 25%, with differences under 50% off and 85% right in sign). Trends between faces are barely tested. No measured case had a halogen, a precursor or a large ligand, or was on Mo or a compound."], "members": [{"member": "Co(0001)", "rev-vdW-DF2": -0.06, "r²SCAN+rVV10": 0.05, "optB88-vdW": 0.0, "RPBE": 0.09}, {"member": "CoSi(100)", "rev-vdW-DF2": 0.21, "r²SCAN+rVV10": 0.16, "optB88-vdW": 0.29, "RPBE": 0.25}, {"member": "CoSi₂(110)", "rev-vdW-DF2": 0.06, "r²SCAN+rVV10": 0.12, "optB88-vdW": 0.06, "RPBE": 0.29}, {"member": "HfSi(210)", "rev-vdW-DF2": 0.05, "r²SCAN+rVV10": 0.06, "optB88-vdW": 0.15, "RPBE": 0.47}, {"member": "Ir(100)", "rev-vdW-DF2": -0.19, "r²SCAN+rVV10": -0.26, "optB88-vdW": -0.14, "RPBE": -0.05}, {"member": "IrAl(110)", "rev-vdW-DF2": 0.11, "r²SCAN+rVV10": 0.03, "optB88-vdW": 0.13, "RPBE": -0.07}, {"member": "Ni(111)", "rev-vdW-DF2": 0.01, "r²SCAN+rVV10": -0.07, "optB88-vdW": 0.1, "RPBE": 0.2}, {"member": "NiSi(010)", "rev-vdW-DF2": 0.1, "r²SCAN+rVV10": 0.01, "optB88-vdW": 0.12, "RPBE": 0.21}, {"member": "NiSi(111)", "rev-vdW-DF2": -0.41, "r²SCAN+rVV10": -0.54, "optB88-vdW": -0.46, "RPBE": -0.43}, {"member": "Ni₂Al₃(10-11)", "rev-vdW-DF2": -0.08, "r²SCAN+rVV10": -0.06, "optB88-vdW": -0.15, "RPBE": 0.04}, {"member": "Rh(100)", "rev-vdW-DF2": 0.12, "r²SCAN+rVV10": 0.03, "optB88-vdW": 0.17, "RPBE": 0.31}, {"member": "Rh(111)", "rev-vdW-DF2": 0.01, "r²SCAN+rVV10": -0.1, "optB88-vdW": 0.11, "RPBE": 0.14}, {"member": "Ru(10-11)", "rev-vdW-DF2": -0.37, "r²SCAN+rVV10": -0.48, "optB88-vdW": -0.24, "RPBE": -0.12}, {"member": "Ru(10-15)", "rev-vdW-DF2": -0.39, "r²SCAN+rVV10": -0.45, "optB88-vdW": -0.35, "RPBE": -0.33}, {"member": "RuAl(110)", "rev-vdW-DF2": 0.05, "r²SCAN+rVV10": -0.11, "optB88-vdW": 0.12, "RPBE": 0.2}, {"member": "ScSi(010)", "rev-vdW-DF2": -0.1, "r²SCAN+rVV10": -0.12, "optB88-vdW": -0.17, "RPBE": -0.06}, {"member": "θ-CuAl₂(001)", "note": "CH3CCHC* moves an atom of the slab by 0.76 Å, so it doesn't simply lie on the face as that was cut.", "rev-vdW-DF2": 0.5, "r²SCAN+rVV10": 0.65, "optB88-vdW": 0.4, "RPBE": 0.42}, {"member": "θ-CuAl₂(101)", "rev-vdW-DF2": 0.02, "r²SCAN+rVV10": -0.03, "optB88-vdW": 0.02, "RPBE": 0.19}], "agreement": {"margin": 0.05, "all methods but RPBE": {"on_each_member's_sign": {"agree": 9, "disagree": 3, "too_close_to_tell": 6}, "on_each_pair's_order": {"agree": 97, "disagree": 11, "too_close_to_tell": 45}}, "all methods": {"on_each_member's_sign": {"agree": 7, "disagree": 5, "too_close_to_tell": 6}, "on_each_pair's_order": {"agree": 86, "disagree": 21, "too_close_to_tell": 46}}, "r²SCAN+rVV10 against rev-vdW-DF2": {"on_each_member's_sign": {"agree": 9, "disagree": 0, "too_close_to_tell": 9}, "on_each_pair's_order": {"agree": 105, "disagree": 5, "too_close_to_tell": 43}, "mean_difference": -0.0417, "mean_absolute_difference_as_percent_of_the_mean_size": 51.1, "mean_absolute_difference_in_changes_between_members_as_percent_of_their_mean_size": 37.6}, "optB88-vdW against rev-vdW-DF2": {"on_each_member's_sign": {"agree": 12, "disagree": 0, "too_close_to_tell": 6}, "on_each_pair's_order": {"agree": 114, "disagree": 0, "too_close_to_tell": 39}, "mean_difference": 0.0289, "mean_absolute_difference_as_percent_of_the_mean_size": 38.7, "mean_absolute_difference_in_changes_between_members_as_percent_of_their_mean_size": 31.2}, "RPBE against rev-vdW-DF2": {"on_each_member's_sign": {"agree": 9, "disagree": 2, "too_close_to_tell": 7}, "on_each_pair's_order": {"agree": 102, "disagree": 10, "too_close_to_tell": 41}, "mean_difference": 0.117, "mean_absolute_difference_as_percent_of_the_mean_size": 94.0, "mean_absolute_difference_in_changes_between_members_as_percent_of_their_mean_size": 59.8}}}, {"quantity": "the barrier, as the rise from the reactants to the highest of them, the top and the products, in eV", "methods_and_checks": ["Plane-wave PAW DFT. rev-vdW-DF2 made the structures and vibrations, from starts that learned potentials proposed, and r²SCAN+rVV10, optB88-vdW and RPBE are single points on those structures. optB88-vdW is close kin to rev-vdW-DF2, so their agreement shows little, and RPBE has no dispersion, so it binds large fragments too weakly. A star marks what is adsorbed. Each fragment is alone in its cell on a clean face, where a film that grows is crowded and rough. Energies are electronic, with no zero-point energy unless they say so. Against 15 barriers of small molecules on Ru, Rh, Ir and NiAl, derived from measurements (three are those of functionals that match molecular beams, one of them RPBE), the mean absolute error was 0.41 eV (46% of the mean size) in rev-vdW-DF2, 0.50 (55%) in r²SCAN+rVV10, 0.35 (39%) in optB88-vdW and 0.16 (18%) in RPBE. On average rev-vdW-DF2 put the 7 from the gas 0.56 eV (77%) too low, the 5 splittings on the surface 0.29 eV (31%) too low and the 3 recombinations 0.28 eV (22%) too high. In rev-vdW-DF2, 29 differences between them of over 0.2 eV (0.87 on average) were 58% off, and 86% had the right sign. So rev-vdW-DF2 missed our pass mark (0.2 eV and 25%, with differences under 50% off and 85% right in sign). RPBE met it. Trends between faces are barely tested. No measured case had a halogen, a precursor or a large ligand, or was on Mo or a silicide."], "members": [{"member": "Co(0001)", "rev-vdW-DF2": 0.43, "r²SCAN+rVV10": 0.61, "optB88-vdW": 0.51, "RPBE": 0.6}, {"member": "CoSi(100)", "rev-vdW-DF2": 0.78, "r²SCAN+rVV10": 0.73, "optB88-vdW": 0.81, "RPBE": 0.85}, {"member": "CoSi₂(110)", "rev-vdW-DF2": 0.48, "r²SCAN+rVV10": 0.59, "optB88-vdW": 0.49, "RPBE": 0.74}, {"member": "HfSi(210)", "rev-vdW-DF2": 1.06, "r²SCAN+rVV10": 1.12, "optB88-vdW": 1.16, "RPBE": 1.32}, {"member": "Ir(100)", "rev-vdW-DF2": 0.6, "r²SCAN+rVV10": 0.59, "optB88-vdW": 0.65, "RPBE": 0.72}, {"member": "IrAl(110)", "rev-vdW-DF2": 0.98, "r²SCAN+rVV10": 0.99, "optB88-vdW": 1.01, "RPBE": 0.98}, {"member": "Ni(111)", "rev-vdW-DF2": 0.56, "r²SCAN+rVV10": 0.47, "optB88-vdW": 0.67, "RPBE": 0.72}, {"member": "NiSi(010)", "rev-vdW-DF2": 1.27, "r²SCAN+rVV10": 1.33, "optB88-vdW": 1.35, "RPBE": 1.4}, {"member": "NiSi(111)", "rev-vdW-DF2": 0.8, "r²SCAN+rVV10": 0.8, "optB88-vdW": 0.81, "RPBE": 0.84}, {"member": "Ni₂Al₃(10-11)", "rev-vdW-DF2": 0.98, "r²SCAN+rVV10": 1.08, "optB88-vdW": 1.0, "RPBE": 1.17}, {"member": "Rh(100)", "rev-vdW-DF2": 0.75, "r²SCAN+rVV10": 0.72, "optB88-vdW": 0.79, "RPBE": 0.92}, {"member": "Rh(111)", "rev-vdW-DF2": 0.57, "r²SCAN+rVV10": 0.5, "optB88-vdW": 0.67, "RPBE": 0.69}, {"member": "Ru(10-11)", "rev-vdW-DF2": 0.32, "r²SCAN+rVV10": 0.28, "optB88-vdW": 0.45, "RPBE": 0.56}, {"member": "Ru(10-15)", "rev-vdW-DF2": 0.25, "r²SCAN+rVV10": 0.22, "optB88-vdW": 0.31, "RPBE": 0.34}, {"member": "RuAl(110)", "rev-vdW-DF2": 0.66, "r²SCAN+rVV10": 0.62, "optB88-vdW": 0.73, "RPBE": 0.78}, {"member": "ScSi(010)", "rev-vdW-DF2": 0.75, "r²SCAN+rVV10": 0.83, "optB88-vdW": 0.8, "RPBE": 0.96}, {"member": "θ-CuAl₂(001)", "note": "CH3CCHC* moves an atom of the slab by 0.76 Å, so it doesn't simply lie on the face as that was cut.", "rev-vdW-DF2": 1.3, "r²SCAN+rVV10": 1.33, "optB88-vdW": 1.33, "RPBE": 1.39}, {"member": "θ-CuAl₂(101)", "note": "The top moves an atom of the slab by 0.93 Å, so it doesn't simply lie on the face as that was cut.", "rev-vdW-DF2": 1.06, "r²SCAN+rVV10": 1.13, "optB88-vdW": 1.09, "RPBE": 1.2}], "agreement": {"margin": 0.05, "all methods but RPBE": {"on_each_member's_sign": {"agree": 18, "disagree": 0}, "on_each_pair's_order": {"agree": 128, "disagree": 4, "too_close_to_tell": 21}}, "all methods": {"on_each_member's_sign": {"agree": 18, "disagree": 0}, "on_each_pair's_order": {"agree": 126, "disagree": 5, "too_close_to_tell": 22}}, "r²SCAN+rVV10 against rev-vdW-DF2": {"on_each_member's_sign": {"agree": 18, "disagree": 0}, "on_each_pair's_order": {"agree": 129, "disagree": 4, "too_close_to_tell": 20}, "mean_difference": 0.0189, "mean_absolute_difference_as_percent_of_the_mean_size": 7.8, "mean_absolute_difference_in_changes_between_members_as_percent_of_their_mean_size": 23.3}, "optB88-vdW against rev-vdW-DF2": {"on_each_member's_sign": {"agree": 18, "disagree": 0}, "on_each_pair's_order": {"agree": 139, "disagree": 0, "too_close_to_tell": 14}, "mean_difference": 0.0572, "mean_absolute_difference_as_percent_of_the_mean_size": 7.6, "mean_absolute_difference_in_changes_between_members_as_percent_of_their_mean_size": 11.7}, "RPBE against rev-vdW-DF2": {"on_each_member's_sign": {"agree": 18, "disagree": 0}, "on_each_pair's_order": {"agree": 133, "disagree": 0, "too_close_to_tell": 20}, "mean_difference": 0.143, "mean_absolute_difference_as_percent_of_the_mean_size": 19.0, "mean_absolute_difference_in_changes_between_members_as_percent_of_their_mean_size": 23.6}}}]}